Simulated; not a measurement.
{"formula": "Al2C", "space_group": "P-3m1", "property": "electric field gradients and quadrupole couplings", "method": {"name": "r²SCAN", "program": "dft", "known_error": "In our tests on 74 crystals, 83 quadrupole couplings of various elements lay typically 10% from the measured ones, and within 25% four times in five, though small ones can be far off."}, "notes": ["The gradients are for atoms at rest. Vzz is the tensor's principal value of largest size. A coupling is the size of eQVzz/h, for the isotope's tabulated quadrupole moment Q (Stone, IAEA, INDC(NDS)-0833, 2021)."], "caution": "Some of these results are doubtful; see the notes after them.", "values": {"sites": {"Al": {"Vzz_1e21_V_per_m2": -0.48, "asymmetry": 0.0, "Vzz_axis": "along c", "isotope": "27Al", "quadrupole_coupling_size_MHz": 1.69, "highest_NQR_line_MHz": 0.506}, "C": {"Vzz_1e21_V_per_m2": 1.51, "asymmetry": 0.0}}}, "structure": {"cell": {"a": 3.076, "c": 4.482}, "sites": [["Al", "2d", "1/3", "2/3", 0.2312], ["C", "1a", 0, 0, 0]], "relaxed_in": "r²SCAN", "starting_structure": "a calculated one from the Open Quantum Materials Database"}, "ground_state": {"method": "r²SCAN", "program": "dft", "energy_above_hull_meV_per_atom": 118, "magnetic_order": "none"}, "notes_on_the_results": {"notes": ["By Löwdin's projections, Al's p orbital along the axis of Vzz holds 0.67 electrons, and the two across it 0.52 each on average. These counts move charge from anions to cations, so they compare only between sites with like neighbours, and to about 0.03 electron. In our tests an imbalance of under 0.2 electron followed the gradient poorly.", "At C, a coarser mesh of k-points may change the gradient by up to a quarter, or by 0.04 × 10²¹ V/m² where it is small."]}, "run_times": {"this_property": ["r²SCAN single point with electric field gradients (3 atoms, 32,400 k-points): 7 s on 16 vCPUs (AMD EPYC).", "r²SCAN single point with electric field gradients (3 atoms, 12,348 k-points): 9 s on 4 vCPUs (AMD EPYC).", "r²SCAN single point (3 atoms, 7,260 k-points): 8 s on 4 vCPUs (AMD EPYC).", "Together these used 3.0 vCPU-minutes."]}}